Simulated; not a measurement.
{"formula": "La2Y3Pd2", "space_group": "C2/m", "property": "plasma frequency and Fermi velocity", "method": {"name": "r²SCAN", "program": "The DFT code and BoltzTraP2 26.3.1", "known_error": "In our tests on 28 metals, its plasma frequencies missed the measured ones by 13% in the median and were mostly too high, most of all in the magnets Fe and FeSn, at 1.7 and 2.6 times the measured."}, "notes": ["BoltzTraP2 interpolated the bands from 2093 irreducible k-points. The sums over the Fermi surface are at 300 K, without spin–orbit coupling. The plasma frequency is Drude's, unscreened. All electrons are taken to have one mean free path λ, which isn't calculated. Correlations that make electrons heavier are left out.", "These are the figures of the magnetic order that is given, and can change much with that order.", "The remaining notes are on the crystal's structure and ground state.", "r²SCAN can give a metal moments that are too large, or that the real one lacks, and can choose the wrong order."], "values": {"plasma_frequency_eV": 2.46, "rms_fermi_velocity_1e5_m_per_s": 2.76, "resistivity_times_mean_free_path_1e-16_ohm_m2": 24.2, "lowest_plasma_frequency_eV": 2.32, "highest_plasma_frequency_eV": 2.66, "resistivity_times_mean_free_path_along_best_axis_1e-16_ohm_m2": 21.1, "resistivity_times_mean_free_path_along_worst_axis_1e-16_ohm_m2": 27.4, "spin_polarisation_of_current_percent": -1}, "structure": {"cell": {"a": 12.805, "b": 3.789, "c": 9.329, "beta": 117.73}, "sites": [["La", "4i", 0.3384, 0, 0.1875], ["Y", "2a", 0, 0, 0], ["Y", "4i", 0.1161, 0, 0.4376], ["Pd", "4i", 0.3358, 0, 0.76]], "relaxed_in": "r²SCAN", "starting_structure": "a calculated one from the Alexandria database"}, "ground_state": {"method": "r²SCAN", "program": "dft", "energy_above_hull_meV_per_atom": 17, "magnetic_order": "ferromagnetic"}, "notes_on_the_results": {"notes": ["The plasma frequency is 2.66 eV along b, 2.39 at 17° from the normal to the ab plane and 2.32 at 17° from a, with a root mean square of 2.46.", "The resistivity times λ is 21.1 × 10⁻¹⁶ Ω m² along b, 25.0 at 22° from the normal to the ab plane and 27.4 at 3° from [10−1], with a harmonic mean of 24.2.", "The mean plasma frequency is 1.73 eV for the majority spin and 1.75 eV for the minority spin, which add in squares. In these sums the two spins have 0.46 and 0.41 states per eV and atom, with root-mean-square velocities of 2.66 and 2.86 × 10⁵ m/s. With one relaxation time, the current's spin polarisation is 1%, in favour of the minority spin."]}, "run_times": {"this_property": ["r²SCAN single point with band energies, 9 runs (7 atoms, 432 k-points, spin-polarised): from 43 s (bands at 320 k-points) to 65 s (bands at 698 k-points) on 16 vCPUs (AMD EPYC), summing to 7.9 min.", "BoltzTraP2, band interpolation and Boltzmann transport, 4 runs (7 atoms): from 4 s (13 bands, 111 irreducible k-points) to 26 s (14 bands, 2,093 irreducible k-points) on 4 vCPUs (AMD EPYC), summing to 39 s.", "Together these used 2.2 vCPU-hours."]}}